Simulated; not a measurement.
{"series": "Crystals in Cmcm with 2+2+2 Te and 2 X in the primitive cell: Hall coefficients", "what_changes": "the element X, and at times its site or the structure's type", "about": "These values are gathered from the members' own records, and the series may have further members that aren't given here. A pair of members is compared in the methods that have both. The methods disagree on it if two put it in opposite orders, each by more than any stated margin, and it's otherwise too close to tell if one is within that margin. Signs are counted likewise. A percentage is null where the mean size is within the margin. Agreement between methods doesn't show that they're right.", "quantities": [{"quantity": "the mean weak-field Hall coefficient at 295 K, for equal mean free paths, in 1e-10 m³/C", "methods_and_checks": ["Plane-wave PAW DFT, on perfect crystals at zero pressure, some of which may really be disordered, or stable only at another pressure or temperature. The main method is r²SCAN. Every method takes the main one's 0 K lattice. The transport is semiclassical, and the scattering isn't calculated: all states are assumed to have equal paths. The mean is a third of the Hall tensor's trace, and is negative for electrons. Our Hall coefficients missed their lab check, which was fixed beforehand for equal paths. In 15 nonmagnetic compounds at room temperature, two of them silicides and none an aluminide, the main method's differed from the measured ones by a median 59%, with one sign wrong, and 5 of 14 elements' signs were wrong too. For equal times the compounds' differed by 57%, with no sign wrong. With the phonons' own scattering they differed by 39%, with no sign wrong, in the 14 that gave a value. Most of the measurements are of films or were read off figures, and three doubtful ones were left out. Other studies of three of our worst misses, which we looked for only afterwards, differ from those used by up to tenfold and lie nearer to ours, so these figures may overstate our errors up to twofold."], "members": [{"member": "YTe3 (Cmcm)", "note": "Dispersion may matter to its structure, and was left out, so any weakly bound layers or chains may lie too far apart. In HSE06 the program warned of a possible lower state, with a gap or unpaired spins, though true metals can get that warning too. None was searched for. In r²SCAN its ρλ differs 240-fold between directions, so a polycrystal's Hall coefficient can lie far from this mean. In r²SCAN, PBEsol, LAK, HSE06 and r²SCAN with spin–orbit coupling it conducts so poorly in some direction that the Hall components with the current or the Hall voltage along it, and so their mean, may be numerically unsure.", "r²SCAN": -3.19, "PBEsol": -3.0, "LAK": -3.46, "HSE06": -3.3, "r²SCAN with spin–orbit coupling": -5.54}, {"member": "LaTe3 (Cmcm)", "note": "Dispersion may matter to its structure, and was left out, so any weakly bound layers or chains may lie too far apart. In HSE06 the program warned of a possible lower state, with a gap or unpaired spins, though true metals can get that warning too. None was searched for. At 0 K, finer settings move r²SCAN's Hall tensor for equal times by over 5% of its largest component. In r²SCAN its ρλ differs 230-fold between directions, so a polycrystal's Hall coefficient can lie far from this mean. In r²SCAN, PBEsol, LAK, HSE06 and r²SCAN with spin–orbit coupling it conducts so poorly in some direction that the Hall components with the current or the Hall voltage along it, and so their mean, may be numerically unsure.", "r²SCAN": -3.7, "PBEsol": -2.56, "LAK": -4.42, "HSE06": -3.92, "r²SCAN with spin–orbit coupling": -7.31}, {"member": "LuTe3 (Cmcm)", "note": "Dispersion may matter to its structure, and was left out, so any weakly bound layers or chains may lie too far apart. In HSE06 the program warned of a possible lower state, with a gap or unpaired spins, though true metals can get that warning too. None was searched for. In r²SCAN its ρλ differs 240-fold between directions, so a polycrystal's Hall coefficient can lie far from this mean. In r²SCAN, PBEsol, LAK, HSE06 and r²SCAN with spin–orbit coupling it conducts so poorly in some direction that the Hall components with the current or the Hall voltage along it, and so their mean, may be numerically unsure.", "r²SCAN": -3.18, "PBEsol": -2.76, "LAK": -3.38, "HSE06": -3.23, "r²SCAN with spin–orbit coupling": -5.05}], "agreement": {"margin": 0.05, "all methods": {"on_each_member's_sign": {"agree": 3, "disagree": 0}, "on_each_pair's_order": {"agree": 0, "disagree": 2, "too_close_to_tell": 1}}, "PBEsol against r²SCAN": {"on_each_member's_sign": {"agree": 3, "disagree": 0}, "on_each_pair's_order": {"agree": 0, "disagree": 2, "too_close_to_tell": 1}, "mean_difference": 0.583, "mean_absolute_difference_as_percent_of_the_mean_size": 17.4, "mean_absolute_difference_in_changes_between_members_as_percent_of_their_mean_size": 182.7}, "LAK against r²SCAN": {"on_each_member's_sign": {"agree": 3, "disagree": 0}, "on_each_pair's_order": {"agree": 2, "disagree": 0, "too_close_to_tell": 1}, "mean_difference": -0.397, "mean_absolute_difference_as_percent_of_the_mean_size": 11.8, "mean_absolute_difference_in_changes_between_members_as_percent_of_their_mean_size": 100.0}, "HSE06 against r²SCAN": {"on_each_member's_sign": {"agree": 3, "disagree": 0}, "on_each_pair's_order": {"agree": 2, "disagree": 0, "too_close_to_tell": 1}, "mean_difference": -0.127, "mean_absolute_difference_as_percent_of_the_mean_size": 3.8, "mean_absolute_difference_in_changes_between_members_as_percent_of_their_mean_size": 32.7}, "r²SCAN with spin–orbit coupling against r²SCAN": {"on_each_member's_sign": {"agree": 3, "disagree": 0}, "on_each_pair's_order": {"agree": 2, "disagree": 0, "too_close_to_tell": 1}, "mean_difference": -2.61, "mean_absolute_difference_as_percent_of_the_mean_size": 77.8, "mean_absolute_difference_in_changes_between_members_as_percent_of_their_mean_size": 334.6}}}, {"quantity": "the mean weak-field Hall coefficient at 295 K, for equal relaxation times, in 1e-10 m³/C", "methods_and_checks": ["Plane-wave PAW DFT, on perfect crystals at zero pressure, some of which may really be disordered, or stable only at another pressure or temperature. The main method is r²SCAN. Every method takes the main one's 0 K lattice. The transport is semiclassical, and the scattering isn't calculated: all states are assumed to have equal times. The mean is a third of the Hall tensor's trace, and is negative for electrons. Our Hall coefficients missed their lab check, which was fixed beforehand for equal paths. In 15 nonmagnetic compounds at room temperature, two of them silicides and none an aluminide, the main method's differed from the measured ones by a median 59%, with one sign wrong, and 5 of 14 elements' signs were wrong too. For equal times the compounds' differed by 57%, with no sign wrong. With the phonons' own scattering they differed by 39%, with no sign wrong, in the 14 that gave a value. Most of the measurements are of films or were read off figures, and three doubtful ones were left out. Other studies of three of our worst misses, which we looked for only afterwards, differ from those used by up to tenfold and lie nearer to ours, so these figures may overstate our errors up to twofold."], "members": [{"member": "YTe3 (Cmcm)", "note": "Dispersion may matter to its structure, and was left out, so any weakly bound layers or chains may lie too far apart. In HSE06 the program warned of a possible lower state, with a gap or unpaired spins, though true metals can get that warning too. None was searched for. In r²SCAN its ρλ differs 240-fold between directions, so a polycrystal's Hall coefficient can lie far from this mean. In r²SCAN, PBEsol, LAK, HSE06 and r²SCAN with spin–orbit coupling it conducts so poorly in some direction that the Hall components with the current or the Hall voltage along it, and so their mean, may be numerically unsure.", "r²SCAN": -3.22, "PBEsol": -2.61, "LAK": -5.21, "HSE06": -4.92, "r²SCAN with spin–orbit coupling": -7.65}, {"member": "LaTe3 (Cmcm)", "note": "Dispersion may matter to its structure, and was left out, so any weakly bound layers or chains may lie too far apart. In HSE06 the program warned of a possible lower state, with a gap or unpaired spins, though true metals can get that warning too. None was searched for. At 0 K, finer settings move r²SCAN's Hall tensor for equal times by over 5% of its largest component. In r²SCAN its ρλ differs 230-fold between directions, so a polycrystal's Hall coefficient can lie far from this mean. In r²SCAN, PBEsol, LAK, HSE06 and r²SCAN with spin–orbit coupling it conducts so poorly in some direction that the Hall components with the current or the Hall voltage along it, and so their mean, may be numerically unsure.", "r²SCAN": -5.65, "PBEsol": -2.56, "LAK": -12.3, "HSE06": -11.1, "r²SCAN with spin–orbit coupling": -10.7}, {"member": "LuTe3 (Cmcm)", "note": "Dispersion may matter to its structure, and was left out, so any weakly bound layers or chains may lie too far apart. In HSE06 the program warned of a possible lower state, with a gap or unpaired spins, though true metals can get that warning too. None was searched for. In r²SCAN its ρλ differs 240-fold between directions, so a polycrystal's Hall coefficient can lie far from this mean. In r²SCAN, PBEsol, LAK, HSE06 and r²SCAN with spin–orbit coupling it conducts so poorly in some direction that the Hall components with the current or the Hall voltage along it, and so their mean, may be numerically unsure.", "r²SCAN": -3.23, "PBEsol": -3.14, "LAK": -4.16, "HSE06": -3.99, "r²SCAN with spin–orbit coupling": -7.15}], "agreement": {"margin": 0.05, "all methods": {"on_each_member's_sign": {"agree": 3, "disagree": 0}, "on_each_pair's_order": {"agree": 0, "disagree": 2, "too_close_to_tell": 1}}, "PBEsol against r²SCAN": {"on_each_member's_sign": {"agree": 3, "disagree": 0}, "on_each_pair's_order": {"agree": 0, "disagree": 1, "too_close_to_tell": 2}, "mean_difference": 1.26, "mean_absolute_difference_as_percent_of_the_mean_size": 31.3, "mean_absolute_difference_in_changes_between_members_as_percent_of_their_mean_size": 123.5}, "LAK against r²SCAN": {"on_each_member's_sign": {"agree": 3, "disagree": 0}, "on_each_pair's_order": {"agree": 2, "disagree": 0, "too_close_to_tell": 1}, "mean_difference": -3.19, "mean_absolute_difference_as_percent_of_the_mean_size": 79.1, "mean_absolute_difference_in_changes_between_members_as_percent_of_their_mean_size": 235.4}, "HSE06 against r²SCAN": {"on_each_member's_sign": {"agree": 3, "disagree": 0}, "on_each_pair's_order": {"agree": 2, "disagree": 0, "too_close_to_tell": 1}, "mean_difference": -2.64, "mean_absolute_difference_as_percent_of_the_mean_size": 65.4, "mean_absolute_difference_in_changes_between_members_as_percent_of_their_mean_size": 193.0}, "r²SCAN with spin–orbit coupling against r²SCAN": {"on_each_member's_sign": {"agree": 3, "disagree": 0}, "on_each_pair's_order": {"agree": 2, "disagree": 0, "too_close_to_tell": 1}, "mean_difference": -4.47, "mean_absolute_difference_as_percent_of_the_mean_size": 110.7, "mean_absolute_difference_in_changes_between_members_as_percent_of_their_mean_size": 46.5}}}, {"quantity": "the transverse magnetoresistance at 295 K, in 10 T and for a path of 10 nm, in %", "methods_and_checks": ["Plane-wave PAW DFT, on perfect crystals at zero pressure, some of which may really be disordered, or stable only at another pressure or temperature. The main method is r²SCAN. Every method takes the main one's 0 K lattice. The transport is semiclassical, and the scattering isn't calculated: all states are assumed to have equal paths. It's a mean over three axes at right angles, and has no lab check."], "members": [{"member": "YTe3 (Cmcm)", "note": "Dispersion may matter to its structure, and was left out, so any weakly bound layers or chains may lie too far apart. In HSE06 the program warned of a possible lower state, with a gap or unpaired spins, though true metals can get that warning too. None was searched for.", "r²SCAN": 1.7, "PBEsol": 1.4, "LAK": 2.0, "HSE06": 2.1, "r²SCAN with spin–orbit coupling": 1.2}, {"member": "LaTe3 (Cmcm)", "note": "Dispersion may matter to its structure, and was left out, so any weakly bound layers or chains may lie too far apart. In HSE06 the program warned of a possible lower state, with a gap or unpaired spins, though true metals can get that warning too. None was searched for.", "r²SCAN": 2.3, "PBEsol": 1.8, "LAK": 2.3, "HSE06": 2.4, "r²SCAN with spin–orbit coupling": 1.3}, {"member": "LuTe3 (Cmcm)", "note": "Dispersion may matter to its structure, and was left out, so any weakly bound layers or chains may lie too far apart. In HSE06 the program warned of a possible lower state, with a gap or unpaired spins, though true metals can get that warning too. None was searched for.", "r²SCAN": 1.5, "PBEsol": 1.4, "LAK": 1.8, "HSE06": 1.8, "r²SCAN with spin–orbit coupling": 1.1}], "agreement": {"margin": 0.01, "all methods": {"on_each_member's_sign": {"agree": 3, "disagree": 0}, "on_each_pair's_order": {"agree": 2, "disagree": 0, "too_close_to_tell": 1}}, "PBEsol against r²SCAN": {"on_each_member's_sign": {"agree": 3, "disagree": 0}, "on_each_pair's_order": {"agree": 2, "disagree": 0, "too_close_to_tell": 1}, "mean_difference": -0.3, "mean_absolute_difference_as_percent_of_the_mean_size": 16.4, "mean_absolute_difference_in_changes_between_members_as_percent_of_their_mean_size": 50.0}, "LAK against r²SCAN": {"on_each_member's_sign": {"agree": 3, "disagree": 0}, "on_each_pair's_order": {"agree": 3, "disagree": 0}, "mean_difference": 0.2, "mean_absolute_difference_as_percent_of_the_mean_size": 10.9, "mean_absolute_difference_in_changes_between_members_as_percent_of_their_mean_size": 37.5}, "HSE06 against r²SCAN": {"on_each_member's_sign": {"agree": 3, "disagree": 0}, "on_each_pair's_order": {"agree": 3, "disagree": 0}, "mean_difference": 0.267, "mean_absolute_difference_as_percent_of_the_mean_size": 14.5, "mean_absolute_difference_in_changes_between_members_as_percent_of_their_mean_size": 37.5}, "r²SCAN with spin–orbit coupling against r²SCAN": {"on_each_member's_sign": {"agree": 3, "disagree": 0}, "on_each_pair's_order": {"agree": 3, "disagree": 0}, "mean_difference": -0.633, "mean_absolute_difference_as_percent_of_the_mean_size": 34.5, "mean_absolute_difference_in_changes_between_members_as_percent_of_their_mean_size": 75.0}}}]}